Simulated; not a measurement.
{"formula": "ZrF4", "space_group": "P2_1/c", "property": "point defect", "of": {"defect": "interstitial Li"}, "method": {"name": "HSE06 supercell at one k-point, with the atoms held where r²SCAN left them after a search in PBEsol, and corrected for its size", "program": "VASP 6.6.1, with our DFT code for the band gap and the permittivities, and pydefect 0.10.1 for the correction", "known_error": "This sort of defect wasn't checked systematically, but donors' levels deeper than 0.1 eV were 0.3 eV from measured ones on average, and anion vacancies' 0.5 eV."}, "notes": ["Charges from +1 to −1 were calculated, in a supercell of 80 atoms whose images lie 10.1 Å apart. There, at one mean-value k-point, away from Γ, VASP relaxed eight defect structures with PBEsol, and then, with r²SCAN, the best at each charge that the defect held. A relaxation stops, often at its first step in the second functional, once it is predicted to gain under 4 meV more in the first or 8 meV in the second, and that gain is counted. One that runs out of steps may have up to 50 meV left. The size correction (after Kumagai and Oba) uses a static permittivity of 8.7 to 12.4 by axis.", "Only its likeliest places were calculated, so a lower one may have been missed. Only the nearest neighbours are listed, so longer bonds may be left out.", "The remaining notes are on the crystal's structure and ground state.", "The measured crystal that matches it was made under high pressure, and may be only metastable at normal pressure.", "The gap of a halide in r²SCAN is typically 25 to 35% too narrow, by our tests."], "caution": "Some of these results are doubtful; see the notes after them.", "values": {"host_band_gap_eV": 7.84, "stable_charges": [1, 0], "further_charges_may_be_stable": true, "transition_levels": [{"charges": "+1/0", "above_valence_band_eV": null, "below_conduction_band_eV": null}]}, "structure": {"cell": {"a": 5.589, "b": 5.602, "c": 7.98, "beta": 105.91}, "sites": [["Zr", "4e", 0.2117, 0.1666, 0.1698], ["F", "4e", 0.0053, 0.0399, 0.7086], ["F", "4e", 0.1414, 0.6578, 0.5213], ["F", "4e", 0.3131, 0.2405, 0.4522], ["F", "4e", 0.4827, 0.0423, 0.7348]], "relaxed_in": "r²SCAN", "starting_structure": "a measured one from the Crystallography Open Database"}, "ground_state": {"method": "r²SCAN", "program": "our DFT code", "energy_above_hull_meV_per_atom": 0, "magnetic_order": "none"}, "notes_on_the_results": {"notes": ["VASP then ran HSE06 on two of the defect's structures and on the perfect cell, with the atoms held. Those are the states that were stable in r²SCAN or might become so, and the hybrid hasn't tested any other charge. The valence-band top is the perfect cell's highest level, moved by r²SCAN's step from its k-point to the true top, and the gap of 7.8 eV is HSE06's by our DFT code.", "As the Fermi level rises through the gap, the defect's charge goes from +1 to 0. (+1/0) isn't settled: at a charge of 0, the study in r²SCAN, with self-interaction taken out, traps its electron, and the hybrid binds it less than that study does, and by under 0.6 eV if at all, on a structure from that study. It isn't known whether the defect can turn negative.", "Counting from the valence-band top, the study from r²SCAN's energies, in the same gap, has (+1/0) at 6.52 eV. That study's energy at a charge of 0 isn't plain r²SCAN's, whose self-interaction tends to spread a carrier. The trapped electron's energy is taken from its orbital, as calculated in the same structure without that carrier.", "At a charge of +1, it has 6 F at 1.85 to 2.25 Å.", "With self-interaction taken out, the study in r²SCAN traps an electron 1.32 eV from the conduction-band bottom, at a charge of 0. Methods can differ by half an eV or more on such a carrier, even on one structure.", "These further numbers aren't settled. A state at a charge of 0 isn't counted, since a carrier is bound less than in r²SCAN with its self-interaction taken out. If it is counted, then by HSE06's own states, at +1 and 0, (+1/0) lies 0.38 eV below the conduction-band bottom.", "No starting structure put a second electron into the first one's distortion, so a state with two may lie lower than any here, which would deepen its level or add one.", "HSE06 often makes so wide a gap too narrow, by a few tenths of an eV or, in the widest, by over 2 eV, so levels may lie further from one edge or both than is given, and one just inside the true gap may be missed."]}, "run_times": {"this_property": ["Our DFT code, r²SCAN single point (20 atoms, 40 k-points): 8 s on 4 vCPUs (AMD EPYC).", "Our DFT code, HSE06 single point with band energies (20 atoms, 24 k-points, bands at 4 k-points): 82 s on 16 vCPUs (AMD EPYC).", "Our DFT code, r²SCAN single point with band energies (20 atoms, 90 k-points, bands at 4 k-points): 16 s on 4 vCPUs (AMD EPYC).", "Our DFT code, r²SCAN DFPT Γ-point phonons, permittivity and Born charges with their ground state (20 atoms, 40 k-points, further k-points of its own for the field's response): 41 s on 16 vCPUs (AMD EPYC).", "pydefect, finite-size charge corrections, 17 runs: 2 to 3 s each on 4 vCPUs (AMD EPYC), summing to 42 s.", "Its runs, timed or not, include those on the perfect crystal, and the semilocal search for the defect's structures."]}}